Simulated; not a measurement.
{"formula": "Nb4As3", "space_group": "Cmcm", "property": "relaxed structure and formation energy", "method": {"name": "r²SCAN", "program": "dft", "known_error": "On compounds other than oxides and halides in our tests, it missed measured formation enthalpies by 0.06 eV per atom and volumes by 1.6% on average. Its competing phases and elements may have used any of our builds. Put on one zero, their energies agreed within 0.13 meV per atom in nine of ten, but about one magnetic run in fifty ended in another state."}, "notes": ["A learned potential took the relaxation's first steps, and DFT finished it. No distortion of lower symmetry was looked for, except any that an order of spins or orbitals brings, so the crystal may be unstable against one.", "The hull is built from a list of measured and predicted phases of these elements, in the same method. Most of those were relaxed by a learned potential and then loosely by DFT, which in a few left the potential's cell as it was.", "In our tests the cohesive energies of 22 transition metals missed by 0.4 eV per atom on average, and a compound carries its elements' errors in proportion.", "The states at the Fermi level are averaged over about 0.1 eV.", "A label such as Nb1 counts that element's sites, in the structure's order.", "The formation energy is relative to bcc Nb and black As (not its usual form)."], "caution": "Some of these results are doubtful; see the notes after them.", "structure": {"cell": {"a": 3.545, "b": 14.741, "c": 18.763}, "sites": [["Nb", "4a", 0, 0, 0], ["Nb", "4c", 0, 0.0568, 0.25], ["Nb", "8f", 0, 0.2636, 0.1595], ["Nb", "8f", 0, 0.3283, 0.5263], ["Nb", "8f", 0, 0.4686, 0.1191], ["As", "4c", 0, 0.4166, 0.25], ["As", "4c", 0, 0.6958, 0.25], ["As", "8f", 0, 0.1001, 0.1169], ["As", "8f", 0, 0.1553, 0.5785]], "relaxed_in": "r²SCAN", "before_relaxation": {"source": "a measured one from the Crystallography Open Database", "space_group": "Cmcm", "cell": {"a": 3.516, "b": 14.661, "c": 18.83}, "sites": [["Nb", "4a", 0, 0, 0], ["Nb", "4c", 0, 0.0532, 0.25], ["Nb", "8f", 0, 0.2624, 0.1618], ["Nb", "8f", 0, 0.3318, 0.5285], ["Nb", "8f", 0, 0.4662, 0.12], ["As", "4c", 0, 0.4121, 0.25], ["As", "4c", 0, 0.6924, 0.25], ["As", "8f", 0, 0.0982, 0.1178], ["As", "8f", 0, 0.1577, 0.5772]]}}, "values": {"formation_energy_eV_per_atom": -0.703, "energy_above_hull_meV_per_atom": 24, "cohesive_energy_eV_per_atom": 5.61, "band_gap_eV": 0.0, "states_at_fermi_level_per_eV_per_atom": 0.5, "unenhanced_sommerfeld_coefficient_mJ_per_K2_per_mol_of_atoms": 1.19, "density_g_per_cm3": 8.08, "volume_Å3_per_atom": 17.51, "magnetic_order": "none", "dimensions_of_bonding": 3, "is_polar": false, "nearest_neighbours_Å": {"Nb–As": 2.54}, "neighbours": {"Nb1": "4 As (2 at 2.64 and 2 at 2.72 Å) and 10 Nb (4 at 2.89, 4 at 3.13 and 2 at 3.54 Å)", "Nb2 and Nb3": "6 As at 2.54 to 2.82 Å and 8 Nb at 3.12 to 3.61 Å [NbAs₆ octahedron, uneven bonds, angles 79 to 105°]", "Nb4": "5 As (2 at 2.66, 2 at 2.67 and 1 at 2.73 Å) and 11 Nb at 3.07 to 3.61 Å", "Nb5": "5 As (1 at 2.57, 2 at 2.63 and 2 at 2.66 Å) and 9 Nb at 2.89 to 3.54 Å", "As1": "6 Nb (2 at 2.57, 2 at 2.72 and 2 at 2.82 Å)", "As2": "6 Nb (4 at 2.65 and 2 at 2.71 Å)", "As3": "7 Nb at 2.54 to 2.67 Å", "As4": "8 Nb at 2.62 to 2.73 Å"}, "lowest_mixture_of_other_formulas": [{"formula": "NbAs", "space_group": "I4_1md", "share_of_atoms": 0.571, "formation_energy_eV_per_atom": -0.792, "structure_is_from": "the Materials Project"}, {"formula": "Nb2As", "space_group": "Pnnm", "share_of_atoms": 0.429, "formation_energy_eV_per_atom": -0.64, "structure_is_by_analogy": true}], "energy_above_that_mixture_meV_per_atom": 24}, "measured": ["Measured at an unlisted temperature: a = 3.516 Å, b = 14.661 Å and c = 18.830 Å (Acta Chemica Scandinavica 25, 1742, 1971; COD 1527211). The relaxed volume is 1.0% larger. In the measured cell, the relaxed fractional coordinates put every atom within 0.07 Å of its measured place.", "Measured: volume 17.33 Å³/atom (diffraction)."], "notes_on_the_results": {"notes": ["Through its 4 to 6 As, each Nb shares faces with 0 to 3 Nb, edges with 5 to 11 Nb, and corners with 10 to 16 Nb (Nb–As–Nb 126 to 147°).", "Learned potentials relaxed some other structures of this formula and put them higher, and DFT didn't calculate them, so one may still be lower. The nearest is in space group C2/m, and is estimated to lie about 20 meV per atom higher.", "The relaxed crystal is itself among the listed phases, one from the Materials Project, and the Materials Project or the COD lists a sample in its space group.", "No lower state came from starting with parallel or opposed spins."]}, "run_times": {"relaxation_and_ground_state": ["The learned potential PET-MAD, first guess at the structure, which DFT may not use (28 atoms): 11 s on 4 vCPUs (AMD EPYC).", "r²SCAN single point, 15 runs (28 atoms): from 23 s (80 k-points, light settings) to 2.5 min (80 k-points, spin-polarised, light settings) on 4 vCPUs, summing to 18 min.", "r²SCAN single point (56 atoms, 40 k-points, spin-polarised, light settings): 2.4 min on 16 vCPUs (AMD EPYC).", "r²SCAN relaxation (28 atoms, 96 k-points, 7 steps): 94 s on 4 vCPUs (Intel Xeon 6975P-C).", "r²SCAN single point with band energies (28 atoms, 160 k-points, bands at 112 k-points): 4 s on one H100 GPU.", "Together these used 2.0 vCPU-hours and 4 s of an H100."]}}